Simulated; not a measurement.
{"formula": "Ca2TiO4", "space_group": "Pnma", "property": "Seebeck coefficient against doping and temperature", "of": {"carriers": "holes"}, "method": {"name": "Boltzmann equation at a constant relaxation time, on HSE06's bands with spin–orbit coupling, as our own script fitted them to its levels and r²SCAN's", "program": "The DFT code and BoltzTraP2 26.3.1", "known_error": "In our only tests with gaps over 1 eV in r²SCAN, on three oxides and TiCoSb, whose gaps reach 2.2 eV, it fell short of all 14 measured coefficients, typically by a third. Our checks add no k-points between the lines that a note describes, so a value can occasionally be off by several times what they show, above all where many bands cross near an edge, as in a supercell."}, "notes": ["Each mass is that of one parabolic band with as many holes and the same conductivity or Seebeck coefficient.", "While one sign of carrier conducts, the coefficient depends on how the relaxation time changes with energy, and not on its length. The second set of values has scattering in proportion to the density of states, which in doped crystals missed measurements by more, nearly always falling short, and sometimes had the wrong sign.", "Doping only moves the Fermi level in the static crystal's bands, which is crude at 10²¹ per cm³. Phonon drag and polarons are left out, and whether the crystal can be so doped or so heated isn't calculated.", "The remaining notes are on the crystal's structure and ground state.", "In a wide-gap oxide of Ti, V, Nb, Ta, Mo or W, the gap in r²SCAN is typically 0 to 15% below the measured edge of absorption, by our tests."], "caution": "Some of these results are doubtful; see the notes after them.", "structure": {"cell": {"a": 11.356, "b": 6.754, "c": 5.39}, "sites": [["Ca", "4a", 0, 0, 0], ["Ca", "4c", 0.2223, 0.25, 0.4929], ["Ti", "4c", 0.4038, 0.25, 0.9351], ["O", "4c", 0.0479, 0.25, 0.7152], ["O", "4c", 0.4071, 0.25, 0.2755], ["O", "8d", 0.1633, 0.5397, 0.2802]], "relaxed_in": "r²SCAN", "starting_structure": "a guess, made by putting other elements into another crystal's structure, and relaxing or resizing it with learned potentials"}, "values": {"net_doping_per_cm3": [1e+18, 1e+19, 1e+20, 1e+21], "seebeck_coefficient_microvolt_per_K": {"300 K": [688, 490, 292, 100], "600 K": [750, 551, 353, 158], "900 K": [797, 598, 400, 206]}, "seebeck_coefficient_with_scattering_by_density_of_states_microvolt_per_K": {"300 K": [670, 472, 273, 75], "600 K": [720, 521, 322, 122], "900 K": [758, 559, 361, 162]}, "seebeck_coefficient_by_axis_microvolt_per_K": {"a": {"300 K": [null, null, null, null], "600 K": [null, null, null, null], "900 K": [null, null, null, null]}, "b": {"300 K": [689, 490, 292, 100], "600 K": [747, 549, 350, 154], "900 K": [786, 587, 389, 192]}, "c": {"300 K": [689, 490, 292, 98], "600 K": [750, 551, 353, 158], "900 K": [810, 611, 414, 223]}}, "conductivity_over_relaxation_time_1e18_per_ohm_m_s": {"300 K": [0.008, 0.08, 0.79, 6.8], "600 K": [0.0057, 0.057, 0.56, 4.9], "900 K": [0.004, 0.04, 0.4, 3.5]}, "conductivity_over_relaxation_time_by_axis_1e18_per_ohm_m_s": {"a": {"300 K": [null, null, null, null], "600 K": [null, null, null, null], "900 K": [null, null, null, null]}, "b": {"300 K": [0.016, 0.16, 1.6, 14], "600 K": [0.012, 0.12, 1.2, 10], "900 K": [0.008, 0.08, 0.79, 7.0]}, "c": {"300 K": [0.0067, 0.067, 0.67, 5.8], "600 K": [0.0048, 0.048, 0.47, 4.1], "900 K": [0.0034, 0.034, 0.34, 3.1]}}, "fermi_level_below_the_valence_band_top_eV": {"300 K": [-0.15, -0.09, -0.03, 0.05], "600 K": [-0.36, -0.24, -0.12, 0.02], "900 K": [-0.59, -0.41, -0.23, -0.04]}, "conductivity_mass_in_electron_masses": {"300 K": [3.5, 3.5, 3.6, 4.1], "600 K": [4.9, 4.9, 5.0, 5.8], "900 K": [7.0, 7.0, 7.1, 8.0]}, "seebeck_mass_in_electron_masses": {"300 K": [4.5, 4.5, 4.4, 3.6], "600 K": [3.6, 3.6, 3.6, 3.3], "900 K": [3.5, 3.5, 3.5, 3.4]}, "highest_power_factor_over_relaxation_time_1e10_W_per_m_K2_s": {"300 K": 9.1, "600 K": 13, "900 K": 15}, "doping_at_that_power_factor_per_cm3": {"300 K": 4e+20, "600 K": 7e+20, "900 K": 1e+21}, "seebeck_coefficient_at_that_power_factor_microvolt_per_K": {"300 K": 177, "600 K": 190, "900 K": 206}, "gap_of_these_bands_eV": 5.83}, "ground_state": {"method": "r²SCAN", "program": "dft", "energy_above_hull_meV_per_atom": 0, "magnetic_order": "none"}, "notes_on_the_results": {"notes": ["The bands are r²SCAN's, corrected by a fit to HSE06's own levels at 36 k-points. Near the edges the fit misses a point that is left out of it by about 4 meV, on average.", "The bands have a gap of 5.83 eV, against a gap of 4.76 eV in r²SCAN with spin–orbit coupling.", "Within 0.3 eV of their top, the valence bands have maxima at the zone-boundary point k = (0.5, 0, 0.5) (one valley, shared by 2 bands), at the zone-boundary point k = (0, 0, 0.5) (one valley, shared by 2 bands, 0.24 eV lower), at the zone-boundary point k = (0.5, 0.5, 0) (one valley, shared by 2 bands, 0.26 eV lower) and at the zone-boundary point k = (0.5, 0, 0) (one valley, 0.29 eV lower). Here k is in the reciprocal axes of the conventional cell. Valleys with a barrier of under 15 meV between them count as one. Where two bands cross, the interpolation can make the crossing look like a valley.", "The sums count the calculated bands' states within 1.2 eV of the band edges, with BoltzTraP2's limit on the Fermi function's argument (fd._FD_XMAX) set to 60. For the second set, our script finds the mean squared velocity at each energy in bins of 0.005 meV, on up to eight randomly shifted k-meshes.", "BoltzTraP2 interpolated the bands from 189 k-points that symmetry leaves distinct, and misses further points near the edges by about 1 meV. The crystal's lattice planes lie up to 11.4 Å apart, so each k-point near a band edge was put on a line of 12 across the zone, at right angles to those planes. As a check, the sums were repeated with lines of half as many, and with a Fourier series that is smoother from one line to the next, each time with other random shifts. That changes the given tables of Seebeck coefficients and conductivities by 2% or less, with a coefficient's size taken as at least 86 μV/K and at most 500. Any that it changes by over 5%, or doesn't give, is null, as is an axis's coefficient wherever its conductivity is. So is any mass or power factor that rests on one, or itself changes by over 10%, or whose best doping isn't settled.", "The values without an axis are for grains of all orientations side by side. It can conduct under 5% as well along a as it does at best, so the coefficient there is of little use.", "The highest power factor is sought among the dopings of 10¹⁷ to 10²¹ per cm³ that give the coefficient the carriers' own sign, and leave the Fermi level within 0.5 eV of the gap. At 900 K it is still rising at one of those limits."]}, "run_times": {"this_property": ["r²SCAN+SOC single point with band energies, 5 runs (28 atoms, 24 k-points): from 16 s (bands at 2 k-points) to 56 s (bands at 44 k-points) on 16 vCPUs (AMD EPYC), summing to 3.2 min.", "Gaussian-process model of a hybrid's correction to the bands, 3 runs: 1 to 2 s each on 4 vCPUs (Intel Xeon), summing to 4 s.", "HSE06+SOC single point with band energies, 5 runs (28 atoms, 12 k-points, bands at 6 k-points, light settings): 82 s to 1.9 min each on 32 vCPUs (AMD EPYC), summing to 8.0 min.", "r²SCAN+SOC single point with band energies, 2 runs (28 atoms, 24 k-points, bands at 58 k-points): 2.4 to 4.0 min each on 16 vCPUs (Intel Xeon).", "BoltzTraP2, band interpolation and Boltzmann transport, 3 runs (28 atoms, 30 bands): from 26 s (100 irreducible k-points) to 30 s (189 irreducible k-points) on 4 vCPUs (Intel Xeon), summing to 85 s.", "BoltzTraP2, band interpolation and search for valleys (28 atoms, 30 bands, 79 irreducible k-points): 2 s on 4 vCPUs (Intel Xeon).", "Together these used 6.9 vCPU-hours."]}}